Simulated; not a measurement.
{"formula": "CaAg6Cl8", "space_group": "P-3", "property": "relaxed structure and formation energy", "method": {"name": "r²SCAN+rVV10", "program": "dft"}, "notes": ["A learned potential took the relaxation's first steps, and DFT finished it. No distortion of lower symmetry was looked for, except any that an order of spins or orbitals brings, so the crystal may be unstable against one.", "The hull is built from a list of measured and predicted phases of these elements, in the same method. Most of those were relaxed by a learned potential and then loosely by DFT, which in a few left the potential's cell as it was.", "In our tests the cohesive energies of 22 transition metals missed by 0.4 eV per atom on average, and a compound carries its elements' errors in proportion.", "A label such as Cl1 counts that element's sites, in the structure's order.", "The formation energy is relative to fcc Ag, fcc Ca and Cl₂ molecules.", "Our list of phases has no other structure of this formula, so none was compared.", "r²SCAN+rVV10 puts Cu's and Ag's filled d levels too high, so such a compound's gap is typically 1 to 2 eV too narrow, and can close."], "caution": "Some of these results are doubtful; see the notes after them.", "structure": {"cell": {"a": 8.455, "c": 5.451}, "sites": [["Ag", "6g", -0.0012, 0.4243, 0.2495], ["Ca", "1a", 0, 0, 0], ["Cl", "2d", "1/3", "2/3", 0.2568], ["Cl", "6g", 0.09, 0.315, 0.7486]], "relaxed_in": "r²SCAN+rVV10", "before_relaxation": {"source": "a calculated one from the Alexandria database", "space_group": "P-3", "cell": {"a": 8.484, "c": 6.628}, "sites": [["Ag", "6g", 0.0638, 0.3759, 0.3911], ["Ca", "1a", 0, 0, 0], ["Cl", "2d", "1/3", "2/3", 0.2737], ["Cl", "6g", 0.1106, 0.3132, 0.7741]]}}, "values": {"formation_energy_eV_per_atom": -1.049, "energy_above_hull_meV_per_atom": 51, "cohesive_energy_eV_per_atom": 3.16, "band_gap_eV": 2.24, "gap_is_direct": false, "least_direct_gap_eV": 2.45, "density_g_per_cm3": 4.78, "volume_Å3_per_atom": 22.5, "magnetic_order": "none", "dimensions_of_bonding": 3, "is_polar": false, "nearest_neighbours_Å": {"Ag–Cl": 2.49, "Ca–Cl": 2.74}, "neighbours": {"Ag": "5 Cl (3 at 2.49 to 2.66 and 2 at 3.09 to 3.10 Å) and 2 Ag at 3.00 and 3.01 Å [2 more Cl at 3.68 to 3.73 Å]", "Ca": "6 Cl at 2.74 Å [CaCl₆ octahedron, angles 83 to 97°]", "Cl1": "3 Ag at 2.53 Å", "Cl2": "4 Ag (2 at 2.49 to 2.66 and 2 at 3.09 to 3.10 Å) and 1 Ca at 2.74 Å"}, "shortest_distances_of_other_pairs_Å": {"Ag–Ca": 3.84}, "lowest_mixture_of_other_formulas": [{"formula": "AgCl", "space_group": "Fm-3m", "share_of_atoms": 0.8, "formation_energy_eV_per_atom": -0.673, "structure_is_from": "the Materials Project"}, {"formula": "CaCl2", "space_group": "Pbca", "share_of_atoms": 0.2, "formation_energy_eV_per_atom": -2.808, "structure_is_by_analogy": true}], "energy_above_that_mixture_meV_per_atom": 51}, "notes_on_the_results": {"notes": ["The crystal's relaxation moved far from the starting structure.", "Through its 5 Cl, Ag shares edges with 2 Ag and 1 Ca, and corners with 10 Ag (Ag–Cl–Ag 107 to 123°) and 2 Ca. Through its 6 Cl, Ca shares edges with 6 Ag, and corners with 12 Ag.", "The CaCl₂ in the mixture lies 10 meV per atom below a measured form, which is in space group Pnnm (COD 1011280).", "No moments survive from a start with parallel spins.", "The band gap is indirect, from a point near k = (0, 0, 0.39) to Γ. The least direct gap lies at Γ. Here k is in the reciprocal axes of the conventional cell."], "on_the_method": {"known_error": "On compounds with a large volume per atom in our tests, it missed measured formation enthalpies by 0.06 eV per atom and volumes by 1.7% on average. Its competing phases and elements may have used any of our builds. Put on one zero, their energies agreed within 0.13 meV per atom in nine of ten, but about one magnetic run in fifty ended in another state."}}, "run_times": {"relaxation_and_ground_state": ["The learned potential PET-MAD, first guess at the structure, which DFT may not use (15 atoms): 13 s on 4 vCPUs (AMD EPYC).", "r²SCAN+rVV10 single point (15 atoms, 36 k-points, spin-polarised): 41 s on 4 vCPUs (Intel Xeon).", "r²SCAN+rVV10 single point (15 atoms, 144 k-points): 13 s on 16 vCPUs (Intel Xeon).", "r²SCAN+rVV10 relaxation, 2 runs (15 atoms, 36 k-points): 8 s (2 steps) and 15 s (12 steps) on 16 vCPUs (Intel Xeon).", "r²SCAN+rVV10 single point with band energies (15 atoms, 36 k-points, bands at 50 k-points): 4 s on 16 vCPUs (AMD EPYC).", "r²SCAN+rVV10 single point with band energies (15 atoms, 36 k-points, bands at 10 k-points): 21 s on 4 vCPUs (Intel Xeon).", "Together these used 16 vCPU-minutes."]}}